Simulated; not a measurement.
{"material": "amorphous SiO₂/largely crystalline HfO₂ with an oxide layer of 75% Al and 25% Te", "family": "dipole layers between amorphous silica and largely crystalline hafnia", "design": {"dopant": "Al", "codopant": "Te", "share": 25}, "added_cations_1e14_per_cm2": {"Al": 5.44, "Te": 1.81}, "method": "Learned potentials made this structure. NEP89 quenched the two films, and PET-MAD relaxed them, and then, with every mass set to 25 u, melted the middle of the stack at 5000 K, held it at 3200 K for 4.5 ps, cooled it to 1400 K in 9 ps and then to 100 K, and relaxed it. r²SCAN at 500 eV (PAW, Γ point, dipole correction) then relaxed it for up to 12 steps, towards 0.12 eV/Å. Atoms tagged 0 stayed where the potentials put them, and those tagged 2 moved as one body. The undoped stacks' and crystalline oxides' values were calculated beforehand in the DFT code, with the same PAW files. A threshold shift is the vacuum step of a blank, which is the same stack with a layer of HfO₂, less this stack's.", "check_against_measurements": "This method missed its check: for six elements, differences between mean shifts were 0.32 V off, where 0.25 was allowed and predicting no change gives 0.44. That supports a large change's direction, and not its size. The other quantities are unchecked. Measured with Al alone, in other stacks: +40 mV for each 10¹⁴/cm² (Suarez-Segovia et al., IEEE Electron Device Letters), and +0.12 V for 0.56 nm of its oxide (Zheng et al., IEEE Transactions on Electron Devices, 2022). No measured shift was compared for Te.", "limits": "There is no silicon channel, gate metal or fixed charge, and the layer was put at the interface by hand. The potentials have no explicit long-range electrostatics. PET-MAD's energies favour large dipoles more than r²SCAN's do, so it probably exaggerates differences between layers. The slab's free faces can set its gap. The melt's height is fixed by an assumed volume for each oxide, which the added thickness mostly repeats.", "note": "This is one small glass. Its step scatters from glass to glass by 0.6 to 1.2 V, depending on the layer, so only the mean of many is a prediction. A state's shares are as the DFT code divides it among the atoms, and another division would give other shares.", "zero_of_the_shifts": "The blank only adds HfO₂ to HfO₂, which should shift nothing, yet its vacuum step lies 0.26 ± 0.05 V from that of the stack with no layer, for an unknown cause. So the zero of these shifts is unsure by about that much, and those from the blank were mostly more negative than the measured ones. This layer's mean shift is negative from the blank and positive from the stack with no layer, so the calculation doesn't show which way it moves a threshold.", "threshold_shift_of_all_cells_V": {"mean": -0.056, "standard_error": 0.079, "cells": 127, "mean_from_the_stack_with_no_layer": 0.21}, "r2SCAN": {"vacuum_step_hafnia_less_silica_eV": -2.028, "slab_gap_eV": 3.806, "highest_filled_state_shares": {"O": 0.8, "Si": 0.02, "Hf": 0.01, "Al": 0.01, "Te": 0.16}, "lowest_empty_state_shares": {"O": 0.47, "Si": 0.01, "Hf": 0.03, "Al": 0.02, "Te": 0.47}, "threshold_shift_V": 0.084, "largest_force_left_eV_per_angstrom": 0.097, "dopants": {"Al": {"effective_coordination_number": 4.45, "oxygen_bond_angstrom": 1.822, "share_of_its_oxygens_on_Si": 0.19, "share_of_its_oxygens_on_Hf": 0.71}, "Te": {"effective_coordination_number": 3.3, "oxygen_bond_angstrom": 1.956, "share_of_its_oxygens_on_Si": 0.71, "share_of_its_oxygens_on_Hf": 0.0}}, "Si_O_Si_bridges": 42, "oxygens_on_one_Si": 12, "O_O_bonds": 0}, "structure_from_the_learned_potentials": {"cell_angstrom": [10.5, 10.5, 29.0], "elements": "O O O O O Si Si O Si Si Si Si O O O O O O Si O O O Si O Si Si O Si Si O O O O O O Si O O O O Si O O O O Si Si Si O O O Si Si Si O O O O O O O Si O O O Si O O Si Si O O Hf Hf O Hf Hf O Hf O O O O O Hf O O O O Hf O O Hf Hf Hf Hf Hf O Hf O O Hf Hf O O O O O O O O Hf O O Hf O Hf O O O O O Hf O O Hf O O O O O Hf O O O O Hf O Hf O O O Hf O O Al O Al Al O O Al O O O Al Al O Te O O O O Te O", "tags": "111000101010110100111100010011000101110011101011010100111101110001110000212121122211121111122121111122212111222222222221211111122122211121121222111111111111111111111", "positions_angstrom": [[7.318, 0.775, 9.69], [1.239, 7.808, 9.835], [7.865, 8.535, 14.866], [3.056, 2.138, 5.358], [9.836, 2.84, 7.651], [6.588, 8.017, 8.607], [6.975, 7.81, 13.769], [6.633, 6.939, 7.403], [2.75, 8.236, 9.426], [5.746, 5.693, 6.915], [6.607, 3.101, 12.848], [9.728, 3.36, 6.096], [8.811, 9.393, 10.666], [3.432, 2.789, 14.243], [7.892, 8.933, 8.453], [2.157, 0.243, 11.103], [4.562, 0.267, 6.525], [6.863, 2.815, 7.591], [8.217, 7.854, 10.906], [2.678, 2.711, 11.606], [6.375, 6.423, 14.378], [6.78, 7.527, 10.14], [1.737, 2.535, 6.191], [1.404, 1.349, 7.268], [3.181, 6.99, 6.771], [0.35, 6.449, 9.953], [0.522, 5.616, 8.6], [4.098, 9.515, 7.392], [4.581, 9.607, 14.211], [5.17, 7.635, 16.458], [2.936, 9.624, 8.543], [5.341, 8.984, 8.281], [10.031, 4.957, 6.221], [0.222, 1.798, 12.205], [1.696, 6.51, 6.37], [1.457, 1.699, 11.145], [3.526, 8.569, 10.832], [2.711, 7.367, 17.57], [3.284, 7.019, 8.405], [5.412, 4.876, 8.277], [3.625, 10.117, 11.393], [0.695, 1.843, 9.705], [6.763, 2.996, 14.449], [1.871, 3.975, 6.96], [5.132, 3.767, 12.481], [6.883, 3.196, 5.996], [1.175, 5.271, 12.624], [3.537, 3.498, 12.798], [3.531, 8.483, 6.269], [0.824, 6.766, 13.224], [0.426, 2.668, 5.236], [5.48, 6.246, 15.741], [5.512, 3.273, 8.391], [0.095, 1.511, 8.223], [9.335, 6.838, 10.324], [7.899, 7.56, 12.456], [0.867, 5.392, 11.065], [1.762, 4.17, 16.467], [6.562, 4.777, 5.866], [4.835, 0.319, 10.578], [3.859, 10.381, 12.98], [8.436, 10.192, 9.258], [9.449, 0.382, 8.125], [4.343, 6.039, 6.191], [8.344, 2.953, 5.388], [6.087, 1.334, 10.581], [5.603, 2.728, 9.89], [2.727, 4.932, 12.873], [0.892, 5.282, 7.061], [4.426, 1.811, 6.149], [4.299, 2.592, 7.572], [5.72, 2.302, 5.301], [7.349, 1.743, 23.334], [0.335, 2.775, 19.649], [2.096, 0.599, 23.754], [0.529, 8.144, 19.693], [3.849, 1.749, 23.334], [5.434, 6.91, 19.231], [9.043, 0.137, 18.204], [2.093, 5.853, 23.762], [0.346, 3.002, 21.755], [9.096, 8.292, 23.703], [3.439, 8.566, 14.779], [9.027, 9.147, 19.994], [3.827, 2.939, 19.496], [5.601, 0.599, 23.757], [3.727, 4.447, 18.161], [5.755, 4.22, 19.984], [5.438, 2.613, 16.64], [7.33, 2.683, 19.652], [9.077, 1.553, 19.727], [0.344, 5.528, 21.947], [3.844, 7.003, 23.332], [2.134, 0.265, 18.36], [9.097, 9.66, 22.225], [3.647, 3.519, 16.079], [7.127, 8.293, 19.584], [7.726, 4.114, 18.281], [7.302, 3.395, 16.313], [7.861, 6.463, 19.004], [9.094, 5.851, 23.764], [0.346, 1.746, 23.335], [5.598, 9.664, 22.229], [3.507, 1.737, 17.738], [5.596, 5.855, 23.761], [4.034, 9.631, 18.066], [5.506, 9.301, 20.206], [1.962, 4.205, 20.005], [7.349, 0.278, 21.936], [5.596, 3.041, 23.709], [9.097, 3.037, 23.717], [2.096, 9.666, 22.225], [2.093, 8.294, 23.697], [0.345, 8.254, 21.744], [7.347, 7.0, 23.334], [0.345, 0.281, 21.939], [9.096, 4.41, 22.242], [7.356, 3.0, 21.756], [5.592, 8.295, 23.703], [9.24, 3.506, 15.762], [3.847, 8.255, 21.745], [2.109, 1.71, 19.852], [1.906, 5.508, 18.33], [2.226, 6.866, 19.942], [0.352, 9.632, 18.39], [5.515, 0.729, 17.423], [9.586, 10.279, 16.228], [7.351, 8.25, 21.747], [3.845, 5.527, 21.948], [2.114, 10.094, 16.428], [3.85, 0.281, 21.941], [5.596, 4.415, 22.239], [2.098, 3.04, 23.709], [5.573, 1.686, 19.372], [9.184, 4.169, 20.226], [7.562, 1.64, 17.529], [0.344, 7.002, 23.331], [6.368, 5.319, 16.801], [3.848, 8.09, 19.573], [9.095, 0.594, 23.755], [0.441, 1.654, 17.787], [7.348, 5.527, 21.948], [2.093, 4.413, 22.238], [3.848, 3.003, 21.752], [2.21, 9.454, 20.052], [9.186, 5.254, 18.797], [0.499, 9.189, 14.442], [6.342, 5.461, 18.675], [0.318, 3.079, 16.523], [8.102, 3.679, 12.421], [5.762, 8.821, 13.432], [0.74, 0.206, 15.549], [0.192, 4.246, 13.429], [6.529, 1.632, 12.106], [10.223, 7.248, 15.876], [3.661, 8.594, 16.585], [9.419, 8.747, 15.397], [10.498, 6.499, 18.728], [1.364, 7.462, 14.918], [0.637, 1.888, 15.105], [5.046, 10.406, 15.573], [4.223, 5.278, 15.426], [0.008, 4.137, 18.119], [9.613, 2.695, 13.541], [7.215, 9.696, 18.105]]}, "structure_after_r2SCAN": {"cell_angstrom": [10.5, 10.5, 29.0], "elements": "O O O O O Si Si O Si Si Si Si O O O O O O Si O O O Si O Si Si O Si Si O O O O O O Si O O O O Si O O O O Si Si Si O O O Si Si Si O O O O O O O Si O O O Si O O Si Si O O Hf Hf O Hf Hf O Hf O O O O O Hf O O O O Hf O O Hf Hf Hf Hf Hf O Hf O O Hf Hf O O O O O O O O Hf O O Hf O Hf O O O O O Hf O O Hf O O O O O Hf O O O O Hf O Hf O O O Hf O O Al O Al Al O O Al O O O Al Al O Te O O O O Te O", "tags": "111000101010110100111100010011000101110011101011010100111101110001110000212121122211121111122121111122212111222222222221211111122122211121121222111111111111111111111", "positions_angstrom": [[7.305, 0.755, 9.671], [1.224, 7.828, 9.811], [7.751, 8.772, 14.7], [3.056, 2.138, 5.358], [9.836, 2.84, 7.651], [6.588, 8.017, 8.607], [6.963, 7.793, 13.711], [6.633, 6.939, 7.403], [2.742, 8.234, 9.413], [5.746, 5.693, 6.915], [6.682, 3.115, 12.791], [9.728, 3.36, 6.096], [8.818, 9.393, 10.661], [3.52, 2.737, 14.137], [7.892, 8.933, 8.453], [2.162, 0.253, 11.083], [4.562, 0.267, 6.525], [6.863, 2.815, 7.591], [8.23, 7.85, 10.882], [2.787, 2.719, 11.503], [6.551, 6.372, 14.403], [6.784, 7.529, 10.139], [1.737, 2.535, 6.191], [1.404, 1.349, 7.268], [3.181, 6.99, 6.771], [0.359, 6.457, 9.945], [0.522, 5.616, 8.6], [4.098, 9.515, 7.392], [4.484, 9.399, 14.155], [5.246, 7.502, 16.421], [2.936, 9.624, 8.543], [5.341, 8.984, 8.281], [10.031, 4.957, 6.221], [0.314, 1.922, 12.162], [1.696, 6.51, 6.37], [1.527, 1.737, 11.091], [3.514, 8.546, 10.82], [2.833, 7.253, 17.6], [3.284, 7.019, 8.405], [5.412, 4.876, 8.277], [3.604, 10.082, 11.393], [0.719, 1.865, 9.683], [6.852, 3.0, 14.387], [1.871, 3.975, 6.96], [5.219, 3.798, 12.428], [6.883, 3.196, 5.996], [1.254, 5.302, 12.622], [3.622, 3.497, 12.714], [3.531, 8.483, 6.269], [0.977, 6.805, 13.226], [0.426, 2.668, 5.236], [5.592, 6.122, 15.711], [5.512, 3.273, 8.391], [0.095, 1.511, 8.223], [9.337, 6.83, 10.298], [7.931, 7.541, 12.433], [0.905, 5.43, 11.072], [1.852, 4.06, 16.425], [6.562, 4.777, 5.866], [4.848, 0.295, 10.642], [3.77, 10.269, 12.999], [8.441, 10.19, 9.252], [9.449, 0.382, 8.125], [4.343, 6.039, 6.191], [8.344, 2.953, 5.388], [6.089, 1.318, 10.574], [5.592, 2.706, 9.884], [2.798, 4.911, 12.83], [0.892, 5.282, 7.061], [4.426, 1.811, 6.149], [4.299, 2.592, 7.572], [5.72, 2.302, 5.301], [7.414, 1.52, 23.275], [0.403, 2.585, 19.593], [2.161, 0.376, 23.694], [0.587, 7.964, 19.623], [3.914, 1.527, 23.275], [5.51, 6.722, 19.189], [9.098, -0.035, 18.153], [2.158, 5.63, 23.702], [0.411, 2.78, 21.696], [9.161, 8.07, 23.644], [3.378, 8.323, 14.742], [9.101, 8.946, 19.946], [3.884, 2.751, 19.435], [5.666, 0.376, 23.698], [3.823, 4.275, 18.109], [5.831, 4.026, 19.931], [5.499, 2.408, 16.506], [7.396, 2.49, 19.587], [9.149, 1.368, 19.673], [0.409, 5.305, 21.888], [3.909, 6.78, 23.272], [2.196, 0.092, 18.308], [9.162, 9.438, 22.166], [3.725, 3.401, 15.992], [7.194, 8.105, 19.529], [7.794, 3.938, 18.24], [7.371, 3.248, 16.274], [7.945, 6.274, 18.978], [9.159, 5.628, 23.705], [0.411, 1.523, 23.275], [5.663, 9.441, 22.17], [3.57, 1.585, 17.685], [5.661, 5.632, 23.702], [4.091, 9.503, 18.033], [5.574, 9.108, 20.14], [2.043, 4.009, 19.944], [7.414, 0.055, 21.877], [5.661, 2.818, 23.65], [9.162, 2.815, 23.658], [2.16, 9.444, 22.166], [2.158, 8.071, 23.638], [0.41, 8.031, 21.685], [7.412, 6.777, 23.274], [0.41, 0.058, 21.88], [9.161, 4.187, 22.183], [7.421, 2.778, 21.696], [5.658, 8.072, 23.644], [9.306, 3.407, 15.765], [3.912, 8.032, 21.686], [2.176, 1.515, 19.813], [2.007, 5.338, 18.302], [2.286, 6.664, 19.916], [0.407, 9.46, 18.32], [5.554, 0.569, 17.366], [9.619, 10.26, 16.169], [7.416, 8.027, 21.688], [3.91, 5.304, 21.889], [2.142, 9.954, 16.368], [3.915, 0.058, 21.882], [5.661, 4.192, 22.18], [2.163, 2.818, 23.65], [5.624, 1.505, 19.304], [9.262, 3.986, 20.165], [7.603, 1.478, 17.504], [0.41, 6.779, 23.272], [6.452, 5.169, 16.772], [3.906, 7.901, 19.505], [9.16, 0.371, 23.696], [0.535, 1.503, 17.738], [7.413, 5.304, 21.888], [2.158, 4.191, 22.179], [3.913, 2.78, 21.693], [2.262, 9.256, 19.989], [9.27, 5.077, 18.736], [0.502, 9.183, 14.376], [6.421, 5.281, 18.644], [0.406, 2.961, 16.483], [8.196, 3.673, 12.364], [5.621, 8.607, 13.321], [0.792, 0.15, 15.511], [0.241, 4.312, 13.446], [6.59, 1.64, 12.077], [9.984, 7.257, 15.669], [3.756, 8.476, 16.534], [9.332, 8.821, 15.217], [10.578, 6.332, 18.62], [1.257, 7.459, 14.973], [0.752, 1.828, 15.077], [4.955, 10.133, 15.555], [4.348, 5.148, 15.361], [0.089, 3.959, 18.08], [9.675, 2.744, 13.476], [7.3, 9.501, 18.043]]}, "run_times": ["melt and quench of 2 cells with the learned potential PET-MAD, 64 runs (165 atoms): 1,908 to 4,987 s each on 4 vCPUs (AMD EPYC, Intel Xeon).", "r²SCAN relaxation, 128 runs (165 atoms): 108 to 736 s each on 16 vCPUs (AMD EPYC, Intel Xeon).", "HSE06 single point, 4 runs (165 atoms): 373 to 729 s each on 16 vCPUs (AMD EPYC, Intel Xeon)."]}